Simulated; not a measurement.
{"formula": "Ca2TaMoO6", "space_group": "P2_1/m", "property": "band gap", "method": {"name": "HSE06, without phonons or spin–orbit coupling", "program": "dft", "known_error": "In our one test on a magnet of a 4d or 5d metal HSE06's gap was about 2 eV wider than the measured one, and in 44 magnetic insulators of 3d metals it missed by 0.7 eV on average."}, "notes": ["Whether the gap is direct is judged in the zone of the magnetic cell, which is twice as large as the crystal's primitive cell and folds its bands.", "Spin–orbit coupling, which is left out, may change this gap.", "An atomic sphere holds only a third to three quarters of a 4d or 5d ion's spin.", "The remaining notes are on the crystal's structure and ground state.", "The gap in r²SCAN+U may be too narrow, but a U on Mo or W can also open a gap in a crystal that is really a metal.", "r²SCAN+U can choose the wrong magnetic order, or give one to a crystal that really has none."], "caution": "Some of these results are doubtful; see the notes after them.", "values": {"band_gap_eV": 2.35, "gap_type": "indirect", "least_direct_gap_eV": 2.48, "band_gap_with_spin_orbit_eV": null, "sizes_of_the_largest_moments_within_atomic_spheres_μB": {"Mo": 1.57}}, "structure": {"cell": {"a": 5.491, "b": 7.855, "c": 5.685, "beta": 90.17}, "sites": [["Ca", "2e", 0.0096, 0.25, 0.5454], ["Ca", "2e", 0.489, 0.25, 0.062], ["Ta", "2a", 0, 0, 0], ["Mo", "2d", 0.5, 0, 0.5], ["O", "2e", 0.6088, 0.25, 0.4551], ["O", "2e", 0.9064, 0.25, 0.9672], ["O", "4f", 0.1874, 0.0508, 0.287], ["O", "4f", 0.2911, 0.0492, 0.8103]], "relaxed_in": "r²SCAN+U (U = 2.7 eV on Mo)", "starting_structure": "a calculated one from the Materials Project"}, "ground_state": {"method": "r²SCAN+U", "program": "dft", "energy_above_hull_meV_per_atom": 0, "band_gap_eV": 2.34, "band_gap_with_spin_orbit_eV": 2.26, "magnetic_order": "antiferromagnetic"}, "notes_on_the_results": {"notes": ["HSE06 can hold up moments and open a false gap in a compound of a 4d or 5d metal that is really a metal, as many ruthenates and molybdates are.", "HSE06 with spin–orbit coupling isn't set up here for magnets. The change that the coupling makes in r²SCAN+U would leave a gap of 2.28 eV, but what it does to this partly filled shell there needn't hold in HSE06."]}, "run_times": {"this_property": ["HSE06 single point with band energies (40 atoms, 16 k-points, bands at 5 k-points, spin-polarised): 62 s on 32 vCPUs (AMD EPYC).", "PBEsol+U single point (40 atoms, 6 k-points, spin-polarised): 61 s on 4 vCPUs (AMD EPYC 7R43).", "HSE06 single point (40 atoms, 16 k-points, spin-polarised): 6.5 min on 16 vCPUs (Intel Xeon 6975P-C).", "Together these used 2.4 vCPU-hours."]}}